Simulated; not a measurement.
{"material": "amorphous Hf₇₆Y₁₆Al₈ oxide", "family": "amorphous high-κ oxides", "design": {"base": "Hf", "second": "Al", "second_percent": 8, "third": "Y", "third_percent": 16, "fourth": null, "fourth_percent": 0, "nitrogen": 0}, "nominal_atomic_percent": {"Al": 2.78, "Hf": 26.39, "O": 65.28, "Y": 5.56}, "method": "One cell of this glass, which learned potentials quenched from the melt and DFT then relaxed. One cell's values scatter about the glass's. Springs kept the hot anions from pairing. So fast a quench leaves more disorder than a real glass has, and the composition may really crystallise or unmix. VASP then calculated the cells in r²SCAN+rVV10 at one k-point, without spin. A cell counts as relaxed if no force is over 0.15 eV/Å. A learned potential proposes how the ions follow a strain or a field, and directions in which it slides are pinned. That can leave one cell's modulus a fifth too high. The moduli are Voigt's averages, an upper bound. Neighbours are counted within 1.32 times the cation's usual distance to its three nearest anions, and their means are over the cations. The mean bond length averages each kind of bond's median. The formation energy is from the elements' crystals and molecules, whose runs had their own cutoff and k-meshes, with no correction. The electrons' responses are plain r²SCAN's. The spectrum is of independent electrons on a finer mesh, with the empty bands raised by HSE06's shift. Tauc's line is fitted where α is 30,000 to 200,000 per cm, and no gap is given where it ends well below the cells' lowest transitions. The index is at 633 nm, from ε∞ in a finite field, with that spectrum's dispersion.", "check_against_measurements": {"summary": "Against measurements on dense films and bulk glasses of oxides and oxynitrides, this method's mean error, and its root-mean-square error in a change, were: density 1% low and 5% (45 cases); Young's modulus 18% low and 21% (29 cases); index 1% high and 3% (34 cases); dielectric constant κ 3% low and 37% (76 cases); Tauc gap 13% low and 23% (31 cases, and 1 with no value). Over amorphous materials of all sorts, they were 1% high and 2% for 50 bond lengths, and 1% high and 13% for 53 coordination numbers. No formation energy or thermal conductivity was compared.", "properties": {"density": {"bar": "met", "least_change_taken_as_resolved": "12%"}, "Young's modulus": {"bar": "missed, with an error in a change of 21% (23% among films), against a bar of 11% and 64% for predicting no change", "least_change_taken_as_resolved": "26%"}, "refractive index": {"bar": "missed, with an error in a change of 4.1% among films, against a bar of 3.5% and 19% for predicting no change", "least_change_taken_as_resolved": "7%"}, "dielectric constant κ": {"bar": "missed, with an error in a change of 37% (45% among films), against a bar of 15% and 90% for predicting no change", "least_change_taken_as_resolved": "57%"}, "Tauc gap": {"bar": "missed, with an error in a change of 23%, against a bar of 9% and 39% for predicting no change", "least_change_taken_as_resolved": "26%"}, "mean bond length": {"bar": "missed, with an error in a change of 2.7% among films, against a bar of 2% and 22% for predicting no change", "least_change_taken_as_resolved": "4%"}, "mean coordination number": {"bar": "missed, with an error in a change of 13% (15% among films), against a bar of 10% and 69% for predicting no change", "least_change_taken_as_resolved": "17%"}}}, "atoms_in_the_cell": {"Al": 2, "Hf": 26, "O": 64, "Y": 6}, "density_g_per_cm3": 8.603, "youngs_modulus_gpa": 138.473, "mean_coordination": 6.412, "mean_bond_length_angstrom": 2.145, "formation_energy_ev_per_atom": -3.748, "static_dielectric_constant": 17.731, "refractive_index": 2.061, "tauc_gap_ev": 5.724, "bulk_modulus_gpa": 131.297, "shear_modulus_gpa": 52.285, "electronic_dielectric_constant": 4.132, "hse06_gap_between_levels_at_gamma_ev": 5.764, "failures": [], "structure_from_the_learned_potential": {"cubic_cell_side_angstrom": 10.671, "positions_angstrom": {"Al": [[7.389, 4.494, 2.433], [3.587, 0.411, 1.555]], "Hf": [[3.155, 6.829, 8.94], [1.417, 5.413, 6.479], [1.198, 6.547, 0.897], [3.632, 0.05, 9.356], [3.287, 3.828, 9.873], [4.83, 5.389, 6.58], [2.616, 10.599, 4.241], [10.21, 2.482, 6.328], [1.356, 9.119, 6.929], [5.578, 2.544, 1.195], [6.962, 7.028, 4.478], [3.536, 7.213, 4.128], [10.487, 4.671, 3.391], [6.27, 2.224, 7.753], [6.512, 5.114, 9.831], [2.536, 3.147, 2.95], [8.072, 4.877, 6.598], [5.756, 9.87, 3.419], [6.771, 10.379, 10.484], [9.359, 10.63, 8.709], [8.572, 1.954, 3.652], [0.601, 10.562, 1.442], [9.251, 2.372, 0.527], [5.255, 2.553, 4.536], [8.642, 9.757, 5.193], [9.844, 4.768, 9.295]], "O": [[7.471, 0.305, 3.721], [2.877, 1.98, 9.05], [2.366, 10.533, 0.284], [2.295, 7.038, 2.616], [3.137, 5.597, 5.292], [4.503, 10.144, 5.049], [10.263, 6.372, 2.259], [1.756, 7.13, 7.46], [10.35, 8.748, 5.811], [3.267, 1.875, 4.627], [10.042, 0.59, 10.53], [6.239, 4.431, 1.154], [8.215, 3.941, 10.251], [8.219, 6.833, 6.049], [4.99, 1.188, 2.755], [4.947, 6.946, 7.982], [1.896, 0.22, 6.125], [1.392, 4.591, 2.056], [10.083, 6.503, 10.301], [4.315, 3.923, 3.435], [7.714, 6.095, 2.88], [0.429, 5.949, 4.819], [5.363, 3.146, 9.729], [9.531, 0.967, 5.13], [4.852, 0.743, 7.741], [0.048, 3.292, 10.275], [8.944, 3.323, 7.634], [0.149, 8.639, 1.29], [2.212, 1.163, 2.42], [1.2, 3.447, 6.852], [4.825, 0.732, 0.274], [9.065, 3.745, 4.947], [8.204, 9.578, 7.206], [0.867, 3.135, 4.172], [6.721, 9.014, 5.116], [2.332, 8.507, 5.032], [8.713, 8.4, 3.625], [8.995, 3.685, 2.238], [8.059, 5.864, 8.569], [6.829, 6.826, 0.186], [2.786, 7.687, 0.024], [7.313, 1.513, 0.833], [0.819, 10.051, 3.427], [8.304, 9.175, 9.975], [3.772, 9.63, 2.567], [7.492, 0.992, 8.876], [9.875, 1.32, 2.24], [6.792, 2.994, 3.187], [5.27, 9.335, 9.601], [6.48, 5.074, 5.24], [6.855, 2.053, 5.868], [5.323, 7.637, 3.113], [6.532, 9.325, 1.518], [10.527, 1.081, 7.647], [5.097, 7.203, 5.567], [0.07, 9.136, 8.476], [4.452, 5.616, 10.204], [4.632, 3.23, 6.371], [3.138, 9.209, 8.072], [3.221, 4.892, 7.881], [6.364, 4.372, 7.739], [10.245, 5.58, 7.407], [3.507, 3.02, 1.029], [1.835, 5.353, 9.968]], "Y": [[9.183, 7.632, 7.944], [2.869, 2.064, 6.849], [8.64, 7.665, 1.202], [5.289, 9.072, 6.955], [0.287, 7.961, 3.719], [4.955, 7.693, 0.848]]}}, "structure_relaxed_by_dft": {"cubic_cell_side_angstrom": 10.646, "positions_angstrom": {"Al": [[7.373, 4.479, 2.412], [3.578, 0.427, 1.548]], "Hf": [[3.147, 6.825, 8.913], [1.415, 5.393, 6.46], [1.191, 6.551, 0.893], [3.63, 0.038, 9.338], [3.266, 3.821, 9.852], [4.819, 5.373, 6.571], [2.6, 10.581, 4.227], [10.199, 2.469, 6.296], [1.351, 9.099, 6.905], [5.562, 2.538, 1.2], [6.949, 7.007, 4.459], [3.535, 7.212, 4.133], [10.45, 4.667, 3.381], [6.26, 2.232, 7.754], [6.493, 5.11, 9.798], [2.527, 3.151, 2.942], [8.059, 4.858, 6.569], [5.74, 9.852, 3.412], [6.763, 10.349, 10.468], [9.341, 10.604, 8.688], [8.55, 1.943, 3.631], [0.602, 10.54, 1.433], [9.22, 2.364, 0.516], [5.25, 2.581, 4.534], [8.615, 9.736, 5.185], [9.823, 4.752, 9.269]], "O": [[7.451, 0.301, 3.708], [2.877, 1.972, 9.034], [2.357, 10.523, 0.284], [2.307, 7.019, 2.611], [3.131, 5.582, 5.275], [4.476, 10.091, 5.04], [10.239, 6.361, 2.258], [1.738, 7.113, 7.44], [10.312, 8.73, 5.807], [3.282, 1.878, 4.617], [10.009, 0.579, 10.506], [6.222, 4.421, 1.137], [8.19, 3.919, 10.212], [8.185, 6.819, 6.044], [4.982, 1.183, 2.753], [4.955, 6.925, 7.981], [1.871, 0.234, 6.102], [1.384, 4.584, 2.052], [10.048, 6.488, 10.281], [4.315, 3.933, 3.4], [7.714, 6.067, 2.875], [0.43, 5.937, 4.807], [5.346, 3.133, 9.691], [9.507, 0.961, 5.11], [4.845, 0.744, 7.724], [0.06, 3.272, 10.248], [8.92, 3.309, 7.608], [0.16, 8.612, 1.282], [2.201, 1.166, 2.421], [1.21, 3.432, 6.833], [4.823, 0.72, 0.274], [9.045, 3.746, 4.928], [8.152, 9.56, 7.195], [0.852, 3.113, 4.17], [6.7, 8.989, 5.094], [2.298, 8.49, 5.018], [8.682, 8.373, 3.622], [8.974, 3.671, 2.217], [8.044, 5.839, 8.548], [6.814, 6.812, 0.183], [2.777, 7.688, 0.018], [7.297, 1.499, 0.849], [0.806, 10.033, 3.415], [8.293, 9.145, 9.949], [3.76, 9.613, 2.553], [7.48, 1.002, 8.88], [9.861, 1.315, 2.232], [6.777, 2.989, 3.172], [5.268, 9.31, 9.564], [6.454, 5.042, 5.211], [6.846, 2.055, 5.86], [5.318, 7.61, 3.106], [6.522, 9.293, 1.522], [10.514, 1.085, 7.634], [5.091, 7.179, 5.56], [0.073, 9.119, 8.457], [4.431, 5.602, 10.187], [4.623, 3.23, 6.375], [3.133, 9.176, 8.048], [3.208, 4.892, 7.866], [6.349, 4.373, 7.72], [10.214, 5.556, 7.376], [3.492, 2.988, 1.026], [1.821, 5.349, 9.945]], "Y": [[9.153, 7.615, 7.942], [2.871, 2.043, 6.843], [8.615, 7.654, 1.201], [5.323, 9.056, 6.959], [0.288, 7.943, 3.714], [4.934, 7.657, 0.862]]}}, "run_times": ["melt and quench on the learned potential PET-MAD-S 1.6 (with VASP's single points, to correct its pressure), 6 runs (98 atoms): 5,998 to 8,536 s each on 4 vCPUs (AMD EPYC).", "r²SCAN+rVV10 relaxation in VASP, 6 runs (98 atoms): 480 to 956 s each on 16 vCPUs (AMD EPYC).", "r²SCAN response to a field in VASP, 4 runs (98 atoms): 788 to 2,147 s each on 16 vCPUs (AMD EPYC, Intel Xeon).", "r²SCAN+rVV10 force constants in VASP, 4 runs (98 atoms): 726 to 1,003 s each on 16 vCPUs (AMD EPYC, Intel Xeon).", "r²SCAN+rVV10 elastic constants in VASP, 6 runs (98 atoms): 943 to 1,438 s each on 16 vCPUs (AMD EPYC).", "HSE06 levels in VASP, 4 runs (98 atoms): 186 to 471 s each on 16 vCPUs (AMD EPYC, Intel Xeon).", "r²SCAN optical spectrum in VASP, 4 runs (98 atoms): 691 to 908 s each on 16 vCPUs (AMD EPYC)."]}